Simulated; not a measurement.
{"formula": "KOs2O6", "space_group": "Fd-3m", "property": "the elastic constants, and the bulk, shear and Young's moduli, in a hybrid", "method": {"name": "small strains in a hybrid, starting from the crystal as relaxed in r²SCANh", "program": "dft", "run_in": "r²SCANh", "in_general": "The crystal is strained slightly along each independent direction, in the hybrid that relaxed it and its own magnetic order. Each cell's atoms are relaxed on a coarse k-mesh, and r²SCAN's change of stress on a fine one corrects for that, except in a magnetic or correlated insulator, or where a strain nearly closes r²SCAN's gap. The moduli are Hill's means at 0 K. The DFT code relaxes the crystal and each strained cell's atoms, and gives the stresses. Our own scripts combine them and fit the constants.", "caveats": ["Those differ slightly, which adds to the error of any difference between the runs, and can by itself fail a check."]}, "caution": "Some of these results are doubtful; see the notes after them.", "values": {"bulk_modulus_in_GPa": null, "shear_modulus_in_GPa": null, "Young's_modulus_in_GPa": null}, "structure": {"origin_choice": 2, "cell": {"a": 10.062}, "sites": [["K", "8a", 0.125, 0.125, 0.125], ["Os", "16d", 0.5, 0.5, 0.5], ["O", "48f", 0.4329, 0.125, 0.125]], "relaxed_in": "r²SCANh", "starting_structure": "a measured one from the Crystallography Open Database"}, "notes_on_the_results": {"notes": ["The DFT code strained the relaxed crystal in r²SCANh. Its largest moment is 0.88 μB. Its stresses are corrected for a coarse k-mesh by runs of r²SCAN. r²SCAN has next to no gap there, so that correction is rough. With unscreened exchange a metal's shear constants may be further off. In our tests of HSE06 on six metals, a third fewer k-points along each axis of the coarse mesh moved the bulk modulus by up to 1% and the shear modulus by up to 17%. None of the six had moments, and a magnet's moduli may move more.", "Stiffness: a strain of about 2% moves atoms by up to 0.30 Å, too far for the stresses to be taken as linear in it, so there are no reliable elastic constants. The crystal is very soft along that motion, or unstable. Atoms of the site K move furthest, one of them roughly along c, under the strain ε₃ = +2%, ε₆ = −3%.", "A linear fit to the stresses all the same gives, in GPa, C₁₁ = 210, C₁₂ = 93.8, C₄₄ = 85.8 (atoms relaxed under strains of about 2%, averaged over magnetic domains). Hill's mean of those gives a bulk modulus of 133 GPa and a shear modulus of 73.4 GPa. These numbers may be far off, and don't count as results."], "on_the_method": {"caveats": ["r²SCAN has next to no gap there, so that correction is rough. With unscreened exchange a metal's shear constants may be further off. In our tests of HSE06 on six metals, a third fewer k-points along each axis of the coarse mesh moved the bulk modulus by up to 1% and the shear modulus by up to 17%."]}}, "run_times": {"this_calculation": ["r²SCAN relaxation in a fixed cell for the elastic constants, 10 runs (36 atoms, 384 k-points, spin-polarised): from 14 min (6 steps) to 2.7 h (21 steps) on 16 vCPUs, summing to 11 h.", "r²SCANh relaxation in a fixed cell for the elastic constants (36 atoms, 8 k-points, spin-polarised, 14 steps): 56 min on 16 vCPUs (Intel Xeon).", "r²SCANh relaxation in a fixed cell for the elastic constants, 4 runs (36 atoms, 8 k-points, spin-polarised): from 2.3 min (11 steps) to 4.5 min (7 steps) on 16 vCPUs, summing to 13 min.", "r²SCAN single point for the elastic constants, 14 runs (36 atoms, spin-polarised): from 18 s (8 k-points) to 32 s (18 k-points) on 4 vCPUs (AMD EPYC), summing to 5.7 min.", "r²SCAN single point for the elastic constants, 4 runs (36 atoms, 18 k-points, spin-polarised): 11 to 29 s each on 16 vCPUs, summing to 66 s.", "r²SCAN single point for the elastic constants, 10 runs (36 atoms, 384 k-points, spin-polarised): 2.7 to 14 min each on 16 vCPUs, summing to 80 min.", "r²SCANh single point for the elastic constants, 4 runs (36 atoms, 18 k-points, spin-polarised): 87 s to 2.0 min each on 32 vCPUs, summing to 7.0 min.", "Together these used 223 vCPU-hours."]}}